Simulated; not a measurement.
{"material": "amorphous Hf₁O₁.₇₁N₀.₁₉ on InGaAs₂", "family": "amorphous insulators on silicon, germanium and other cubic channels", "design": {"channel": "InGaAs2", "host": "Hf", "guest": null, "share": 0.4, "nitrogen": 0.1}, "what": "one periodic stack of amorphous Hf₁O₁.₇₁N₀.₁₉ and InGaAs₂(001), with two interfaces", "formula": "Ga24Hf48In24As40N10O93", "method": "A stack is periodic, with two abrupt interfaces on InGaAs₂(001), and has no native oxide, interlayer, hydrogen or fixed charge. Both of the channel's faces end in Ga and In. The insulator has just enough extra anions to take the electrons of the faces' cut bonds. The channel is an unstrained, ordered cell of eight atoms, and not a random alloy. The insulator was melted and quenched between the faces by the learned potential PET-MAD, with every mass set to 25 u, under restraints that keep the channel whole, its back bonds free of anions, the anions apart and the film unpolarised. Then r²SCAN relaxed it for up to about eight steps at one k-point, with the channel's inner planes held, and lined up the two sides by the potentials at their atoms. The insulator's edges are medians over 6 cells of the glass alone, which PET-MAD quenched and r²SCAN relaxed. They are from PBE0 with 1/ε∞ of exact exchange, in one snapshot of PET-MAD's zero-point and 300 K vibrations. The channel's edges are HSE06's at r²SCAN's lattice, with the valence edge raised as spin–orbit coupling raises r²SCAN's. The code is our DFT code, but for the channel's lattice and spin–orbit shift and the glass's ε∞, which are VASP's.", "check_against_measurements": {"summary": "This method failed its check, against internal photoemission from one group on 12 channels and photoemission from seven groups on silicon. Between channels, a change in the insulator's conduction edge over the channel's valence edge was 0.68 eV off (root mean square), where 0.5 was allowed and predicting no change gives 0.70. A change of insulator was 0.69 eV off for electrons, against 0.64, and 0.87 for holes, against 0.92. Without silica, both were about twice as far off as predicting no change. Against internal photoemission, the conduction edges of insulators other than silica lay 0.5 eV too low on silicon, on average, and 0.5 eV too high on germanium. Barriers for holes were 0.7 eV too high on average, and Al₂O₃'s and HfO₂'s on silicon 0.9 to 2.3 eV too high. Nine of the alloy channels weren't compared, SiGe among them. The channel's gap, which the barrier for electrons subtracts, is unchecked, as are the density, the permittivity and the bonds.", "properties": {}}, "caveats": ["The potential feels no long-range field, and it sets where the ions near the interface end up, and so the interface's dipole. Melting eight pairs again in r²SCAN moved their mean barriers by up to 0.7 eV, and the standard errors leave that out.", "A stack has a gap if r²SCAN gives it over 0.3 eV at its one k-point. The others are averaged in, and the mean is unsound if they are the majority.", "By our own rule, a cell is partly crystallised if its cations' strongest Bragg peak is over half a perfect crystal's. Glassy ones have 0.15 to 0.4 of it, and some lie between.", "The hybrid's gaps of these glasses can miss those of real films by about 2 eV either way. Silica's is 9.9 eV against a measured 8.9 (Afanas'ev and Stesmans, 2000)."], "against_photoemission": "This very pair wasn't compared. In the check's HfO₂ on InGaAs₂, the insulator's conduction edge over the channel's valence edge is within 0.1 eV of one group's measured value, and the barrier for holes is 0.55 eV above what follows from that group's gap of the insulator. Nitrogen moves the valence edge, and this design may miss by another amount.", "this_stack": {"electron_barrier_ev": 3.04, "hole_barrier_ev": 1.736, "r2scan_gap_at_one_k_point_ev": 1.438}, "mean_of_all_stacks": {"electron_barrier_ev": 2.69, "hole_barrier_ev": 2.085, "percent_with_a_gap": 100.0}, "partly_crystallised": false, "strongest_bragg_peak_of_the_cations": 0.175, "mean_atom_of_the_channel_faces": {"bonds_to_insulator_anions": 2.0, "bonds_to_insulator_cations": 0.125, "bonds_along_the_face": 0.0, "share_with_under_four_bonds": 0.125}, "largest_force_left_ev_angstrom": 0.064, "quench_ps": 13.8, "structure_from_learned_potential": {"lattice_angstrom": [[11.782, 0.0, 0.0], [0.0, 11.782, 0.0], [0.0, 0.0, 31.478]], "sites_fractional": [["Ga", 0.01, 0.0361, 0.4688], ["In", 0.2497, 0.2568, 0.4816], ["Ga", 0.0429, 0.5356, 0.4582], ["In", 0.2289, 0.7468, 0.4701], ["Ga", 0.5368, 0.9959, 0.461], ["In", 0.7274, 0.2193, 0.4785], ["Ga", 0.5184, 0.5453, 0.4641], ["In", 0.7408, 0.7482, 0.4649], ["As", 0.1299, 0.3744, 0.4237], ["As", 0.3887, 0.1291, 0.4294], ["As", 0.1112, 0.8869, 0.4241], ["As", 0.3804, 0.6427, 0.4187], ["As", 0.6158, 0.3774, 0.4302], ["As", 0.8765, 0.1363, 0.4228], ["As", 0.6259, 0.8697, 0.4114], ["As", 0.8868, 0.6268, 0.4216], ["Ga", 0.0007, 0.2536, 0.3759], ["In", 0.2565, 0.006, 0.3771], ["Ga", 0.0016, 0.7561, 0.3746], ["In", 0.2551, 0.5037, 0.3737], ["Ga", 0.4984, 0.2532, 0.3782], ["In", 0.7589, 0.0081, 0.3722], ["Ga", 0.4985, 0.7522, 0.3706], ["In", 0.749, 0.4938, 0.3762], ["As", 0.1151, 0.125, 0.3275], ["As", 0.385, 0.375, 0.3275], ["As", 0.1151, 0.625, 0.3275], ["As", 0.385, 0.875, 0.3275], ["As", 0.6151, 0.125, 0.3275], ["As", 0.885, 0.375, 0.3275], ["As", 0.6151, 0.625, 0.3275], ["As", 0.885, 0.875, 0.3275], ["Ga", 0.0, 0.0, 0.2807], ["In", 0.25, 0.25, 0.2807], ["Ga", 0.0, 0.5, 0.2807], ["In", 0.25, 0.75, 0.2807], ["Ga", 0.5, 0.0, 0.2807], ["In", 0.75, 0.25, 0.2807], ["Ga", 0.5, 0.5, 0.2807], ["In", 0.75, 0.75, 0.2807], ["As", 0.1151, 0.375, 0.2339], ["As", 0.385, 0.125, 0.2339], ["As", 0.1151, 0.875, 0.2339], ["As", 0.385, 0.625, 0.2339], ["As", 0.6151, 0.375, 0.2339], ["As", 0.885, 0.125, 0.2339], ["As", 0.6151, 0.875, 0.2339], ["As", 0.885, 0.625, 0.2339], ["Ga", 0.0, 0.25, 0.1871], ["In", 0.25, 0.0, 0.1871], ["Ga", 0.0, 0.75, 0.1871], ["In", 0.25, 0.5, 0.1871], ["Ga", 0.5, 0.25, 0.1871], ["In", 0.75, 0.0, 0.1871], ["Ga", 0.5, 0.75, 0.1871], ["In", 0.75, 0.5, 0.1871], ["As", 0.1151, 0.125, 0.1404], ["As", 0.385, 0.375, 0.1404], ["As", 0.1151, 0.625, 0.1404], ["As", 0.385, 0.875, 0.1404], ["As", 0.6151, 0.125, 0.1404], ["As", 0.885, 0.375, 0.1404], ["As", 0.6151, 0.625, 0.1404], ["As", 0.885, 0.875, 0.1404], ["Ga", 0.9939, 0.0054, 0.095], ["In", 0.2344, 0.2675, 0.0894], ["Ga", 0.9944, 0.5, 0.0921], ["In", 0.2578, 0.7391, 0.0944], ["Ga", 0.5003, 0.0012, 0.0955], ["In", 0.7634, 0.2391, 0.0932], ["Ga", 0.4908, 0.5061, 0.0956], ["In", 0.7432, 0.7612, 0.0955], ["As", 0.0907, 0.3923, 0.0341], ["As", 0.3846, 0.1326, 0.0515], ["As", 0.1298, 0.8883, 0.052], ["As", 0.3621, 0.597, 0.0446], ["As", 0.6252, 0.3846, 0.057], ["As", 0.8814, 0.1071, 0.0412], ["As", 0.6145, 0.8817, 0.0461], ["As", 0.8718, 0.6324, 0.0483], ["Ga", 0.0056, 0.2252, 0.9933], ["In", 0.3044, 0.9662, 0.0073], ["Ga", 0.0129, 0.7536, 0.0183], ["In", 0.1056, 0.5304, 0.9587], ["Ga", 0.5166, 0.2605, 0.0132], ["In", 0.7027, 0.0265, 0.9889], ["Ga", 0.4947, 0.7303, 0.0141], ["In", 0.7118, 0.5271, 0.0031], ["O", 0.1011, 0.621, 0.8952], ["O", 0.2705, 0.9582, 0.7613], ["Hf", 0.6629, 0.2721, 0.7287], ["O", 0.291, 0.5413, 0.8282], ["Hf", 0.2399, 0.9048, 0.5636], ["O", 0.4673, 0.6778, 0.7527], ["O", 0.4873, 0.1502, 0.5489], ["Hf", 0.0609, 0.7921, 0.9059], ["O", 0.5131, 0.8984, 0.5081], ["O", 0.9705, 0.5344, 0.732], ["O", 0.2232, 0.523, 0.5818], ["O", 0.936, 0.6722, 0.5403], ["Hf", 0.622, 0.0079, 0.7238], ["O", 0.2394, 0.7535, 0.5994], ["O", 0.5632, 0.8292, 0.5832], ["O", 0.0689, 0.9433, 0.6917], ["O", 0.8679, 0.0146, 0.8447], ["O", 0.7633, 0.0874, 0.7572], ["Hf", 0.9414, 0.3952, 0.688], ["N", 0.2383, 0.8054, 0.8824], ["Hf", 0.3308, 0.0015, 0.6533], ["O", 0.8162, 0.7333, 0.6637], ["O", 0.8351, 0.5107, 0.661], ["O", 0.393, 0.9812, 0.5922], ["N", 0.2616, 0.4698, 0.9266], ["O", 0.8144, 0.279, 0.5286], ["Hf", 0.434, 0.3421, 0.6611], ["Hf", 0.2626, 0.6157, 0.8826], ["O", 0.1051, 0.444, 0.6765], ["O", 0.8958, 0.2067, 0.951], ["O", 0.0674, 0.8468, 0.8148], ["Hf", 0.1276, 0.3851, 0.606], ["O", 0.638, 0.6136, 0.6427], ["N", 0.1702, 0.9694, 0.62], ["O", 0.8251, 0.8599, 0.5001], ["N", 0.0437, 0.2325, 0.7015], ["O", 0.3295, 0.7861, 0.523], ["Hf", 0.5555, 0.6046, 0.7061], ["O", 0.5606, 0.8795, 0.7596], ["Hf", 0.9225, 0.842, 0.5481], ["Hf", 0.8558, 0.357, 0.9131], ["O", 0.4317, 0.5458, 0.5133], ["O", 0.8913, 0.0726, 0.678], ["O", 0.0304, 0.7312, 0.7032], ["Hf", 0.6009, 0.4432, 0.8512], ["O", 0.787, 0.7837, 0.5875], ["Hf", 0.4311, 0.5081, 0.9506], ["O", 0.1929, 0.0344, 0.847], ["N", 0.7478, 0.9855, 0.9265], ["Hf", 0.4878, 0.7341, 0.5364], ["O", 0.523, 0.817, 0.8749], ["O", 0.4918, 0.0159, 0.907], ["O", 0.6997, 0.0362, 0.5922], ["Hf", 0.8587, 0.6662, 0.7182], ["Hf", 0.0666, 0.0924, 0.6535], ["O", 0.1346, 0.607, 0.4964], ["Hf", 0.9289, 0.1401, 0.7353], ["O", 0.1989, 0.7411, 0.754], ["O", 0.5108, 0.4081, 0.6052], ["O", 0.6779, 0.289, 0.7961], ["Hf", 0.8759, 0.8529, 0.8245], ["Hf", 0.1296, 0.8098, 0.6516], ["O", 0.0359, 0.0376, 0.7695], ["O", 0.2395, 0.1193, 0.6893], ["O", 0.6654, 0.1562, 0.6821], ["Hf", 0.6727, 0.4546, 0.6271], ["O", 0.9442, 0.2178, 0.7977], ["O", 0.5389, 0.1566, 0.7515], ["O", 0.4634, 0.3704, 0.8054], ["O", 0.6407, 0.0719, 0.4963], ["N", 0.5463, 0.2696, 0.8779], ["O", 0.7716, 0.505, 0.5789], ["Hf", 0.1985, 0.3084, 0.705], ["O", 0.8288, 0.2973, 0.7224], ["O", 0.9671, 0.3321, 0.6293], ["Hf", 0.635, 0.9541, 0.8784], ["O", 0.5092, 0.7518, 0.6761], ["Hf", 0.4703, 0.1898, 0.9232], ["Hf", 0.3519, 0.1194, 0.7464], ["Hf", 0.2964, 0.3952, 0.7996], ["Hf", 0.0654, 0.8605, 0.7476], ["Hf", 0.3615, 0.6847, 0.6437], ["O", 0.0046, 0.5158, 0.5897], ["O", 0.918, 0.7726, 0.8751], ["N", 0.3077, 0.8395, 0.6759], ["Hf", 0.5219, 0.2052, 0.8191], ["O", 0.0943, 0.1639, 0.4874], ["O", 0.3022, 0.201, 0.9082], ["O", 0.9488, 0.1112, 0.6026], ["N", 0.0301, 0.9615, 0.9233], ["O", 0.2196, 0.4529, 0.7463], ["O", 0.9798, 0.008, 0.5268], ["O", 0.0597, 0.1819, 0.879], ["Hf", 0.1652, 0.0643, 0.9129], ["O", 0.2064, 0.6417, 0.6673], ["O", 0.3865, 0.813, 0.8074], ["O", 0.8161, 0.2115, 0.8783], ["O", 0.5626, 0.6091, 0.9821], ["N", 0.305, 0.32, 0.5432], ["O", 0.041, 0.3177, 0.5527], ["O", 0.6383, 0.0763, 0.8338], ["Hf", 0.5514, 0.7529, 0.8107], ["Hf", 0.3902, 0.8342, 0.7363], ["O", 0.4192, 0.5344, 0.6743], ["Hf", 0.1379, 0.5944, 0.7206], ["O", 0.1576, 0.2017, 0.6084], ["O", 0.5161, 0.4957, 0.9006], ["O", 0.673, 0.9254, 0.6735], ["Hf", 0.1048, 0.654, 0.5634], ["O", 0.451, 0.3376, 0.9672], ["O", 0.435, 0.6371, 0.5877], ["Hf", 0.8926, 0.0698, 0.909], ["Hf", 0.8764, 0.6421, 0.6084], ["O", 0.7583, 0.4352, 0.8705], ["O", 0.2862, 0.975, 0.9425], ["O", 0.4428, 0.0017, 0.7074], ["O", 0.1064, 0.822, 0.5351], ["Hf", 0.8796, 0.3681, 0.5736], ["O", 0.2751, 0.3618, 0.6447], ["O", 0.2287, 0.0718, 0.543], ["O", 0.706, 0.62, 0.7359], ["O", 0.3801, 0.6707, 0.9264], ["O", 0.5899, 0.5963, 0.8241], ["O", 0.5995, 0.3995, 0.6906], ["O", 0.4185, 0.8397, 0.9814], ["O", 0.3776, 0.1306, 0.8085], ["O", 0.6027, 0.663, 0.4936], ["O", 0.1885, 0.3228, 0.8417], ["O", 0.0567, 0.71, 0.9657], ["N", 0.0136, 0.7469, 0.6102], ["Hf", 0.1048, 0.1638, 0.8152], ["Hf", 0.3798, 0.4697, 0.5643], ["O", 0.8971, 0.7993, 0.7621], ["O", 0.4147, 0.1834, 0.6357], ["O", 0.3766, 0.2854, 0.7183], ["Hf", 0.3913, 0.8458, 0.9169], ["Hf", 0.6636, 0.7927, 0.6353], ["Hf", 0.7834, 0.1299, 0.6317], ["Hf", 0.2341, 0.8815, 0.8219], ["Hf", 0.3433, 0.1742, 0.5764], ["Hf", 0.7879, 0.1661, 0.8194], ["O", 0.1322, 0.195, 0.9586], ["O", 0.7551, 0.2976, 0.6167], ["O", 0.5808, 0.155, 0.9762], ["O", 0.0223, 0.4008, 0.9211], ["Hf", 0.0661, 0.1447, 0.5528], ["O", 0.7049, 0.8382, 0.8305], ["O", 0.7932, 0.4316, 0.9611], ["Hf", 0.1757, 0.3189, 0.9063], ["Hf", 0.5669, 0.0066, 0.5551], ["O", 0.2114, 0.2313, 0.768]]}, "structure_after_r2scan": {"lattice_angstrom": [[11.782, 0.0, 0.0], [0.0, 11.782, 0.0], [0.0, 0.0, 31.478]], "sites_fractional": [["Ga", 0.0135, 0.0269, 0.4638], ["In", 0.248, 0.2523, 0.4827], ["Ga", 0.0422, 0.5301, 0.459], ["In", 0.2346, 0.7354, 0.4694], ["Ga", 0.5325, 0.9912, 0.4604], ["In", 0.7273, 0.2084, 0.4769], ["Ga", 0.518, 0.5335, 0.4622], ["In", 0.7353, 0.738, 0.4615], ["As", 0.1278, 0.3691, 0.4241], ["As", 0.3885, 0.1284, 0.4295], ["As", 0.1149, 0.8764, 0.4233], ["As", 0.3828, 0.6363, 0.4176], ["As", 0.6165, 0.3691, 0.429], ["As", 0.8784, 0.1333, 0.4209], ["As", 0.6225, 0.8668, 0.4104], ["As", 0.8884, 0.6222, 0.4206], ["Ga", 0.0, 0.2524, 0.3752], ["In", 0.256, 0.005, 0.3776], ["Ga", 0.0014, 0.7536, 0.3742], ["In", 0.2518, 0.4998, 0.374], ["Ga", 0.4977, 0.2503, 0.3776], ["In", 0.7573, 0.0058, 0.3721], ["Ga", 0.4968, 0.7498, 0.3699], ["In", 0.7474, 0.4907, 0.3763], ["As", 0.1151, 0.125, 0.3275], ["As", 0.385, 0.375, 0.3275], ["As", 0.1151, 0.625, 0.3275], ["As", 0.385, 0.875, 0.3275], ["As", 0.6151, 0.125, 0.3275], ["As", 0.885, 0.375, 0.3275], ["As", 0.6151, 0.625, 0.3275], ["As", 0.885, 0.875, 0.3275], ["Ga", 0.0, 0.0, 0.2807], ["In", 0.25, 0.25, 0.2807], ["Ga", 0.0, 0.5, 0.2807], ["In", 0.25, 0.75, 0.2807], ["Ga", 0.5, 0.0, 0.2807], ["In", 0.75, 0.25, 0.2807], ["Ga", 0.5, 0.5, 0.2807], ["In", 0.75, 0.75, 0.2807], ["As", 0.1151, 0.375, 0.2339], ["As", 0.385, 0.125, 0.2339], ["As", 0.1151, 0.875, 0.2339], ["As", 0.385, 0.625, 0.2339], ["As", 0.6151, 0.375, 0.2339], ["As", 0.885, 0.125, 0.2339], ["As", 0.6151, 0.875, 0.2339], ["As", 0.885, 0.625, 0.2339], ["Ga", 0.0, 0.25, 0.1871], ["In", 0.25, 0.0, 0.1871], ["Ga", 0.0, 0.75, 0.1871], ["In", 0.25, 0.5, 0.1871], ["Ga", 0.5, 0.25, 0.1871], ["In", 0.75, 0.0, 0.1871], ["Ga", 0.5, 0.75, 0.1871], ["In", 0.75, 0.5, 0.1871], ["As", 0.1151, 0.125, 0.1404], ["As", 0.385, 0.375, 0.1404], ["As", 0.1151, 0.625, 0.1404], ["As", 0.385, 0.875, 0.1404], ["As", 0.6151, 0.125, 0.1404], ["As", 0.885, 0.375, 0.1404], ["As", 0.6151, 0.625, 0.1404], ["As", 0.885, 0.875, 0.1404], ["Ga", 0.9958, 0.0025, 0.094], ["In", 0.2357, 0.2654, 0.0885], ["Ga", 0.9977, 0.4964, 0.0901], ["In", 0.2552, 0.7406, 0.0939], ["Ga", 0.5021, 0.9992, 0.0949], ["In", 0.7643, 0.2385, 0.0929], ["Ga", 0.4916, 0.5047, 0.0953], ["In", 0.7469, 0.7579, 0.0943], ["As", 0.0979, 0.3885, 0.0326], ["As", 0.3866, 0.1299, 0.0507], ["As", 0.1304, 0.8873, 0.0488], ["As", 0.3601, 0.5948, 0.0457], ["As", 0.6261, 0.3838, 0.0567], ["As", 0.8823, 0.1061, 0.0409], ["As", 0.6161, 0.8795, 0.0457], ["As", 0.8754, 0.63, 0.0457], ["Ga", 0.0107, 0.2203, 0.9914], ["In", 0.3104, 0.9624, 0.0059], ["Ga", 0.0162, 0.7515, 0.013], ["In", 0.1087, 0.5261, 0.9539], ["Ga", 0.5202, 0.2572, 0.0127], ["In", 0.7081, 0.0247, 0.9883], ["Ga", 0.4961, 0.7251, 0.0146], ["In", 0.7152, 0.5219, 0.0014], ["O", 0.1069, 0.6121, 0.8893], ["O", 0.329, 0.9743, 0.7732], ["Hf", 0.6693, 0.2622, 0.7267], ["O", 0.3028, 0.5139, 0.8281], ["Hf", 0.2429, 0.8899, 0.566], ["O", 0.4749, 0.6727, 0.7477], ["O", 0.4743, 0.1348, 0.5433], ["Hf", 0.0637, 0.7829, 0.899], ["O", 0.5096, 0.8886, 0.5061], ["O", 0.9622, 0.5088, 0.7254], ["O", 0.2303, 0.5137, 0.5823], ["O", 0.9402, 0.6671, 0.5439], ["Hf", 0.6309, 0.9963, 0.7231], ["O", 0.2465, 0.7392, 0.6017], ["O", 0.574, 0.8169, 0.5801], ["O", 0.0635, 0.9247, 0.6925], ["O", 0.8724, 0.0035, 0.8444], ["O", 0.773, 0.0704, 0.7554], ["Hf", 0.9424, 0.3714, 0.6812], ["N", 0.2457, 0.7953, 0.8793], ["Hf", 0.3406, 0.9893, 0.6541], ["O", 0.8224, 0.7155, 0.6658], ["O", 0.841, 0.4841, 0.6518], ["O", 0.3986, 0.9669, 0.5922], ["N", 0.2647, 0.4619, 0.9246], ["O", 0.8225, 0.2652, 0.5247], ["Hf", 0.4408, 0.3325, 0.6587], ["Hf", 0.2698, 0.6036, 0.879], ["O", 0.1083, 0.4267, 0.6728], ["O", 0.8994, 0.1985, 0.95], ["O", 0.0612, 0.8379, 0.8211], ["Hf", 0.1383, 0.3645, 0.5972], ["O", 0.6542, 0.6011, 0.6368], ["N", 0.1779, 0.9505, 0.6231], ["O", 0.819, 0.8444, 0.4989], ["N", 0.0491, 0.2134, 0.6962], ["O", 0.3289, 0.7715, 0.5236], ["Hf", 0.5637, 0.5932, 0.7036], ["O", 0.5708, 0.8702, 0.76], ["Hf", 0.9187, 0.8364, 0.5455], ["Hf", 0.8578, 0.3495, 0.9117], ["O", 0.4297, 0.5218, 0.5099], ["O", 0.8942, 0.0599, 0.676], ["O", 0.0464, 0.7092, 0.7128], ["Hf", 0.6057, 0.4473, 0.852], ["O", 0.804, 0.7834, 0.5904], ["Hf", 0.4328, 0.5041, 0.9509], ["O", 0.2018, 0.0301, 0.8448], ["N", 0.7514, 0.982, 0.9259], ["Hf", 0.4917, 0.7252, 0.5354], ["O", 0.5248, 0.8132, 0.8763], ["O", 0.4943, 0.0177, 0.9065], ["O", 0.6955, 0.0278, 0.5897], ["Hf", 0.8637, 0.6533, 0.7205], ["Hf", 0.0643, 0.0728, 0.6503], ["O", 0.1356, 0.6021, 0.4957], ["Hf", 0.9361, 0.1266, 0.7336], ["O", 0.2125, 0.7974, 0.76], ["O", 0.5155, 0.3932, 0.6013], ["O", 0.6934, 0.2759, 0.7928], ["Hf", 0.8738, 0.8387, 0.828], ["Hf", 0.14, 0.7914, 0.6575], ["O", 0.0472, 0.0252, 0.7684], ["O", 0.256, 0.1089, 0.6904], ["O", 0.6691, 0.1442, 0.6806], ["Hf", 0.6796, 0.4405, 0.6225], ["O", 0.951, 0.205, 0.7943], ["O", 0.5474, 0.1461, 0.7512], ["O", 0.4913, 0.3799, 0.8031], ["O", 0.6408, 0.062, 0.4946], ["N", 0.5534, 0.2703, 0.8782], ["O", 0.775, 0.4878, 0.5729], ["Hf", 0.2036, 0.2883, 0.702], ["O", 0.8353, 0.2791, 0.7183], ["O", 0.9794, 0.3097, 0.6231], ["Hf", 0.6345, 0.9528, 0.8793], ["O", 0.5251, 0.7369, 0.6702], ["Hf", 0.4745, 0.1889, 0.9229], ["Hf", 0.3678, 0.1195, 0.7456], ["Hf", 0.3147, 0.3683, 0.7968], ["Hf", 0.0542, 0.8535, 0.7513], ["Hf", 0.3711, 0.6743, 0.6435], ["O", 0.0109, 0.4915, 0.5807], ["O", 0.9089, 0.7536, 0.8776], ["N", 0.3195, 0.8274, 0.6776], ["Hf", 0.5383, 0.2121, 0.8191], ["O", 0.1027, 0.1467, 0.4838], ["O", 0.3068, 0.1952, 0.9072], ["O", 0.951, 0.0822, 0.599], ["N", 0.0348, 0.9516, 0.9194], ["O", 0.2224, 0.4351, 0.7457], ["O", 0.9757, 0.9967, 0.5202], ["O", 0.0621, 0.1729, 0.8774], ["Hf", 0.1703, 0.0552, 0.9105], ["O", 0.226, 0.629, 0.6737], ["O", 0.3918, 0.7917, 0.8085], ["O", 0.8243, 0.2048, 0.8758], ["O", 0.5631, 0.604, 0.9829], ["N", 0.2927, 0.3105, 0.5464], ["O", 0.0467, 0.2953, 0.5463], ["O", 0.6421, 0.0721, 0.8333], ["Hf", 0.5574, 0.751, 0.8123], ["Hf", 0.3968, 0.8324, 0.7392], ["O", 0.4316, 0.5207, 0.6702], ["Hf", 0.1314, 0.5524, 0.7148], ["O", 0.1592, 0.1796, 0.6057], ["O", 0.5196, 0.4984, 0.9011], ["O", 0.6846, 0.916, 0.6722], ["Hf", 0.1108, 0.6419, 0.5664], ["O", 0.4538, 0.3343, 0.9671], ["O", 0.4403, 0.625, 0.5851], ["Hf", 0.8985, 0.0626, 0.908], ["Hf", 0.8803, 0.6259, 0.6074], ["O", 0.765, 0.4312, 0.8689], ["O", 0.2869, 0.9647, 0.9414], ["O", 0.4556, 0.9927, 0.7053], ["O", 0.1029, 0.8147, 0.5413], ["Hf", 0.8866, 0.3545, 0.57], ["O", 0.2807, 0.344, 0.641], ["O", 0.2283, 0.0527, 0.5427], ["O", 0.7131, 0.5957, 0.7335], ["O", 0.3772, 0.6629, 0.927], ["O", 0.6017, 0.5975, 0.8237], ["O", 0.6091, 0.3857, 0.6866], ["O", 0.4206, 0.8335, 0.9816], ["O", 0.3772, 0.1911, 0.8056], ["O", 0.6002, 0.6511, 0.4916], ["O", 0.193, 0.3095, 0.8389], ["O", 0.0627, 0.7039, 0.9612], ["N", 0.0306, 0.6976, 0.6206], ["Hf", 0.1126, 0.1586, 0.8145], ["Hf", 0.3855, 0.4603, 0.5638], ["O", 0.89, 0.7835, 0.7651], ["O", 0.4229, 0.171, 0.6337], ["O", 0.3856, 0.2873, 0.7171], ["Hf", 0.3906, 0.8339, 0.9166], ["Hf", 0.6731, 0.7826, 0.6344], ["Hf", 0.7827, 0.1139, 0.6305], ["Hf", 0.2406, 0.8733, 0.8196], ["Hf", 0.3396, 0.1613, 0.5769], ["Hf", 0.797, 0.1514, 0.8181], ["O", 0.1351, 0.1867, 0.9563], ["O", 0.7637, 0.2802, 0.6138], ["O", 0.5858, 0.1525, 0.9759], ["O", 0.0244, 0.3936, 0.9194], ["Hf", 0.0661, 0.1252, 0.5492], ["O", 0.7041, 0.837, 0.8324], ["O", 0.7908, 0.4192, 0.96], ["Hf", 0.1791, 0.3102, 0.9039], ["Hf", 0.5621, 0.9962, 0.5538], ["O", 0.2101, 0.2178, 0.7631]]}, "definitions": "The barrier for holes is the channel's valence edge less the insulator's, and that for electrons is the insulator's conduction edge less the channel's. By our own rule, the glass's valence edge passes over one filled level for every 20 anions, which in oxides usually puts it 0.2 to 0.7 eV under the highest, and with nitrogen can put it further. Its conduction edge passes over up to as many empty levels that are spread over fewer than ten atoms.", "run_times": ["r²SCAN and HSE06 on the channel's crystal in our DFT code (8 atoms): 279 s on 16 vCPUs (AMD EPYC).", "melt, quench and vibrations of the glass with PET-MAD, 6 runs (99 atoms): 1,754 to 2,446 s each on 4 vCPUs (AMD EPYC).", "r²SCAN relaxation of the glass in our DFT code, 6 runs (99 atoms): 129 to 827 s each on 16 vCPUs (AMD EPYC, Intel Xeon).", "levels of the glass in our DFT code, once with HSE06 and twice with dielectric-dependent PBE0, 6 runs (99 atoms): 423 to 873 s each on 16 vCPUs (AMD EPYC, Intel Xeon).", "melt and quench of the insulator on the channel with PET-MAD, 10 runs (239 atoms): 959 to 1,189 s each on 16 vCPUs (AMD EPYC, Intel Xeon).", "r²SCAN relaxation of the stack in our DFT code, 10 runs (239 atoms): 386 to 978 s each on 16 vCPUs (AMD EPYC, Intel Xeon)."]}